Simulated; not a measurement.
{"formula": "Ti2Pd8Ge", "space_group": "Immm", "property": "relaxed structure and formation energy", "method": {"name": "r²SCAN", "program": "dft", "known_error": "On alloys and other crystals with few anions or none in our tests, it missed measured formation enthalpies by 0.05 eV per atom and volumes by 1.5% on average. Its competing phases and elements may have used any of our builds. Put on one zero, their energies agreed within 0.13 meV per atom in nine of ten, but about one magnetic run in fifty ended in another state."}, "notes": ["A learned potential took the relaxation's first steps, and DFT finished it. No distortion of lower symmetry was looked for, except any that an order of spins or orbitals brings, so the crystal may be unstable against one.", "The hull is built from a list of measured and predicted phases of these elements, in the same method. Most of those were relaxed by a learned potential and then loosely by DFT, which in a few left the potential's cell as it was.", "In our tests the cohesive energies of 22 transition metals missed by 0.4 eV per atom on average, and a compound carries its elements' errors in proportion.", "The states at the Fermi level are averaged over about 0.1 eV.", "A label such as Pd1 counts that element's sites, in the structure's order.", "The formation energy is relative to ω-Ti (lower in r²SCAN than its usual form), fcc Pd (ferromagnetic in r²SCAN, unlike the real metal; the moments lower that metal by about 10 meV per Pd atom) and diamond Ge.", "Our list of phases has no other structure of this formula, so none was compared."], "structure": {"cell": {"a": 4.442, "b": 5.654, "c": 13.381}, "sites": [["Ti", "4i", 0, 0, 0.1898], ["Pd", "4g", 0, 0.2431, 0], ["Pd", "4j", 0.5, 0, 0.3146], ["Pd", "8l", 0, 0.2624, 0.3613], ["Ge", "2c", 0.5, 0.5, 0]], "relaxed_in": "r²SCAN", "before_relaxation": {"source": "a calculated one from the Alexandria database", "space_group": "Immm", "cell": {"a": 4.475, "b": 5.701, "c": 13.517}, "sites": [["Ti", "4i", 0, 0, 0.1901], ["Pd", "4g", 0, 0.243, 0], ["Pd", "4j", 0.5, 0, 0.3145], ["Pd", "8l", 0, 0.2626, 0.3612], ["Ge", "2c", 0.5, 0.5, 0]]}}, "values": {"formation_energy_eV_per_atom": -0.545, "energy_above_hull_meV_per_atom": 76, "cohesive_energy_eV_per_atom": 4.73, "band_gap_eV": 0.0, "states_at_fermi_level_per_eV_per_atom": 0.4, "unenhanced_sommerfeld_coefficient_mJ_per_K2_per_mol_of_atoms": 0.94, "density_g_per_cm3": 10.08, "volume_Å3_per_atom": 15.28, "magnetic_order": "none", "dimensions_of_bonding": 3, "is_polar": false, "nearest_neighbours_Å": {"Pd–Ge": 2.38, "Ti–Pd": 2.68, "Pd–Pd": 2.69}, "neighbours": {"Ti": "12 Pd at 2.68 to 2.89 Å [anticuboctahedron]", "Pd1": "2 Ge at 2.65 Å, 8 Pd at 2.75 to 2.90 Å and 2 Ti at 2.89 Å", "Pd2": "8 Pd (2 at 2.71, 4 at 2.74 and 2 at 2.87 Å) and 4 Ti (2 at 2.78 and 2 at 2.83 Å) [anticuboctahedron]", "Pd3": "1 Ge at 2.38 Å, 3 Ti (2 at 2.68 and 1 at 2.73 Å) and 7 Pd at 2.69 to 2.97 Å", "Ge": "8 Pd (4 at 2.38 and 4 at 2.65 Å) [cube]"}, "shortest_distances_of_other_pairs_Å": {"Ti–Ti": 3.94}, "lowest_mixture_of_other_formulas": [{"formula": "TiPd3", "space_group": "P6_3/mmc", "share_of_atoms": 0.727, "formation_energy_eV_per_atom": -0.658, "structure_is_from": "the Materials Project"}, {"formula": "Pd2Ge", "space_group": "P-62m", "share_of_atoms": 0.273, "formation_energy_eV_per_atom": -0.522, "structure_is_from": "the Materials Project"}], "energy_above_that_mixture_meV_per_atom": 76}, "notes_on_the_results": {"notes": ["No lower state came from starting with parallel or opposed spins."]}, "run_times": {"relaxation_and_ground_state": ["The learned potential PET-MAD, first guess at the structure, which DFT may not use (11 atoms): 14 s on 4 vCPUs (AMD EPYC).", "r²SCAN single point, 9 runs (11 atoms): from 16 s (200 k-points, light settings) to 44 s (200 k-points, spin-polarised, light settings) on 4 vCPUs (Intel Xeon), summing to 4.0 min.", "r²SCAN single point, 4 runs (22 atoms, spin-polarised, light settings): from 20 s (100 k-points) to 42 s (120 k-points) on 16 vCPUs (Intel Xeon), summing to 1.9 min.", "r²SCAN relaxation (11 atoms, 240 k-points, 5 steps): 9 s on 16 vCPUs (Intel Xeon).", "r²SCAN single point with band energies (11 atoms, 243 k-points, bands at 233 k-points): 11 s on 16 vCPUs (Intel Xeon).", "Together these used 52 vCPU-minutes."]}}